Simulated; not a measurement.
{"material": "amorphous SiO₂/largely crystalline HfO₂ with an oxide layer of 75% Be and 25% Ga", "family": "dipole layers between amorphous silica and largely crystalline hafnia", "design": {"dopant": "Ga", "codopant": "Be", "share": 75}, "added_cations_1e14_per_cm2": {"Be": 5.44, "Ga": 1.81}, "method": "Learned potentials made this structure. NEP89 quenched the two films, and PET-MAD relaxed them, and then, with every mass set to 25 u, melted the middle of the stack at 5000 K, held it at 3200 K for 4.5 ps, cooled it to 1400 K in 9 ps and then to 100 K, and relaxed it. r²SCAN at 500 eV (PAW, Γ point, dipole correction) then relaxed it for up to 12 steps, towards 0.12 eV/Å. Atoms tagged 0 stayed where the potentials put them, and those tagged 2 moved as one body. The undoped stacks' and crystalline oxides' values were calculated beforehand in the DFT code, with the same PAW files. A threshold shift is the vacuum step of a blank, which is the same stack with a layer of HfO₂, less this stack's.", "check_against_measurements": "This method missed its check: for six elements, differences between mean shifts were 0.32 V off, where 0.25 was allowed and predicting no change gives 0.44. That supports a large change's direction, and not its size. The other quantities are unchecked. No measured shift was compared for Be. No measured shift was compared for Ga.", "limits": "There is no silicon channel, gate metal or fixed charge, and the layer was put at the interface by hand. The potentials have no explicit long-range electrostatics. PET-MAD's energies favour large dipoles more than r²SCAN's do, so it probably exaggerates differences between layers. The slab's free faces can set its gap. The melt's height is fixed by an assumed volume for each oxide, which the added thickness mostly repeats.", "note": "This is one small glass. Its step scatters from glass to glass by 0.6 to 1.2 V, depending on the layer, so only the mean of many is a prediction. A state's shares are as the DFT code divides it among the atoms, and another division would give other shares.", "zero_of_the_shifts": "The blank only adds HfO₂ to HfO₂, which should shift nothing, yet its vacuum step lies 0.26 ± 0.05 V from that of the stack with no layer, for an unknown cause. So the zero of these shifts is unsure by about that much, and those from the blank were mostly more negative than the measured ones.", "threshold_shift_of_all_cells_V": {"mean": 0.144, "standard_error": 0.078, "cells": 127, "mean_from_the_stack_with_no_layer": 0.412}, "r2SCAN": {"vacuum_step_hafnia_less_silica_eV": -2.579, "slab_gap_eV": 2.983, "highest_filled_state_shares": {"O": 0.94, "Si": 0.04, "Hf": 0.0, "Ga": 0.0, "Be": 0.02}, "lowest_empty_state_shares": {"O": 0.4, "Si": 0.0, "Hf": 0.59, "Ga": 0.0, "Be": 0.01}, "threshold_shift_V": 1.805, "largest_force_left_eV_per_angstrom": 0.112, "dopants": {"Be": {"effective_coordination_number": 3.58, "oxygen_bond_angstrom": 1.604, "share_of_its_oxygens_on_Si": 0.24, "share_of_its_oxygens_on_Hf": 0.76}, "Ga": {"effective_coordination_number": 3.92, "oxygen_bond_angstrom": 1.868, "share_of_its_oxygens_on_Si": 0.38, "share_of_its_oxygens_on_Hf": 0.75}}, "Si_O_Si_bridges": 42, "oxygens_on_one_Si": 12, "O_O_bonds": 0}, "structure_from_the_learned_potentials": {"cell_angstrom": [10.5, 10.5, 28.0], "elements": "O O O O O O Si O O O O Si O Si O O O O O O Si Si O O O Si O O Si Si O O Si O O O Si Si O O O Si O Si O Si O O O O O Si Si Si O O Si Si O Si O Si O Si O O O Si O O O Si O O O Hf O O O Hf Hf Hf O O O Hf Hf O O O O O O O O O O O Hf O O Hf O Hf O Hf O O Hf Hf O O Hf O O Hf Hf Hf O O O O O Hf Hf Hf O O O O O O Hf O O O Hf Hf O O Hf Hf O O Ga Ga Be O Be Be Be O Be O O O O O Be O O", "tags": "10001101011011010100010001101011110100110100101110011000110110110010001012112222121121221212222111111221211221212112211222212111121221121112221211111111111111111", "positions_angstrom": [[2.544, 3.47, 14.444], [0.661, 9.747, 8.304], [6.392, 0.08, 6.039], [7.056, 6.276, 7.929], [10.036, 2.223, 12.534], [6.774, 4.218, 9.811], [3.548, 4.322, 8.551], [1.802, 0.942, 13.251], [1.014, 5.761, 5.681], [4.021, 9.818, 12.133], [3.184, 4.227, 17.802], [2.032, 4.522, 5.98], [3.584, 7.288, 11.446], [6.997, 9.119, 9.996], [0.21, 8.219, 6.186], [8.535, 2.156, 9.586], [8.786, 9.761, 7.029], [3.843, 5.381, 9.737], [6.623, 9.384, 8.453], [3.448, 2.837, 9.198], [7.683, 5.137, 8.86], [5.606, 9.771, 12.437], [4.848, 4.446, 7.582], [6.923, 8.059, 6.104], [3.56, 4.6, 5.328], [10.386, 6.071, 9.645], [5.627, 5.769, 11.946], [0.083, 6.417, 8.092], [1.576, 10.191, 9.624], [8.781, 2.547, 8.053], [6.317, 7.68, 10.386], [3.194, 4.816, 12.156], [2.487, 8.751, 14.955], [5.972, 0.109, 13.8], [0.452, 0.403, 5.926], [1.803, 2.941, 11.639], [10.4, 6.648, 6.482], [6.131, 1.59, 6.606], [1.009, 5.016, 10.246], [0.035, 7.312, 10.641], [1.228, 3.154, 5.531], [1.522, 4.518, 11.692], [7.602, 1.926, 7.166], [0.953, 1.858, 6.492], [1.942, 9.034, 10.69], [5.069, 4.354, 5.975], [8.842, 5.71, 9.855], [6.336, 10.186, 11.051], [7.936, 2.316, 14.375], [2.431, 1.623, 7.102], [10.278, 2.245, 7.546], [0.964, 1.604, 12.014], [8.472, 1.823, 12.81], [3.51, 1.493, 8.294], [5.62, 2.829, 5.654], [5.017, 1.381, 7.76], [9.329, 7.981, 11.47], [6.574, 7.097, 11.884], [8.871, 6.285, 5.996], [4.159, 5.826, 11.24], [0.845, 0.783, 10.61], [7.275, 6.494, 6.337], [8.163, 6.999, 12.138], [2.898, 8.66, 11.924], [2.263, 4.556, 7.592], [8.531, 4.134, 7.921], [7.361, 2.489, 11.902], [10.399, 9.663, 6.858], [6.222, 5.468, 5.582], [3.064, 0.186, 9.103], [2.266, 8.374, 13.388], [7.186, 9.444, 6.918], [2.067, 1.556, 16.662], [3.939, 10.313, 22.66], [10.152, 0.876, 15.173], [5.469, 7.893, 18.417], [9.176, 2.666, 20.658], [7.435, 7.873, 22.614], [7.441, 10.316, 22.662], [5.686, 3.914, 22.242], [5.652, 1.561, 17.853], [7.438, 1.256, 21.137], [7.962, 5.746, 15.935], [7.518, 1.349, 18.927], [3.937, 2.62, 22.609], [9.569, 9.662, 14.231], [3.942, 6.5, 21.136], [9.188, 0.136, 20.848], [0.504, 3.906, 18.129], [3.936, 5.064, 22.668], [1.277, 5.624, 16.018], [2.182, 2.66, 20.657], [0.442, 5.06, 22.672], [9.183, 7.914, 20.656], [5.69, 0.137, 20.845], [9.184, 1.834, 17.027], [9.996, 3.753, 15.43], [6.653, 7.943, 16.75], [0.457, 0.274, 17.012], [7.149, 6.716, 18.976], [1.081, 9.16, 18.352], [5.691, 9.165, 22.234], [5.684, 2.664, 20.654], [2.986, 6.079, 17.166], [7.436, 5.065, 22.672], [9.391, 2.855, 18.673], [9.192, 9.939, 17.755], [0.432, 2.618, 22.612], [9.185, 3.915, 22.246], [2.247, 2.679, 18.451], [5.69, 5.384, 20.852], [3.92, 1.561, 18.937], [7.438, 6.504, 21.142], [3.423, 7.343, 18.735], [5.99, 8.241, 12.922], [2.192, 9.162, 22.235], [0.442, 6.498, 21.139], [6.034, 9.592, 15.748], [6.184, 3.405, 17.512], [2.198, 7.909, 20.65], [7.431, 2.622, 22.615], [3.945, 7.871, 22.608], [9.19, 5.388, 20.86], [9.932, 5.289, 16.821], [3.938, 1.251, 21.134], [9.787, 8.246, 18.606], [0.497, 1.424, 18.949], [5.007, 6.146, 17.297], [8.025, 8.748, 15.036], [0.447, 7.868, 22.606], [3.13, 7.539, 15.789], [2.19, 5.382, 20.849], [9.189, 9.167, 22.24], [1.026, 9.312, 15.518], [7.063, 0.513, 16.539], [0.44, 10.309, 22.665], [6.805, 5.249, 17.458], [3.078, 1.452, 14.795], [9.446, 7.317, 16.928], [2.186, 0.134, 20.846], [0.437, 1.25, 21.139], [2.188, 3.914, 22.242], [10.122, 8.625, 12.695], [5.691, 7.913, 20.65], [6.081, 1.96, 14.307], [0.993, 4.411, 14.58], [8.038, 7.454, 16.031], [8.566, 8.972, 10.398], [3.527, 3.622, 13.235], [1.938, 7.988, 19.088], [9.299, 2.247, 15.448], [0.684, 5.082, 12.924], [7.486, 2.951, 10.411], [3.619, 9.945, 15.089], [4.94, 1.609, 15.845], [0.679, 6.771, 18.996], [4.515, 2.474, 13.462], [5.171, 9.733, 17.695], [8.204, 0.643, 17.591], [8.591, 4.602, 18.234], [8.525, 0.22, 12.96]]}, "structure_after_r2SCAN": {"cell_angstrom": [10.5, 10.5, 28.0], "elements": "O O O O O O Si O O O O Si O Si O O O O O O Si Si O O O Si O O Si Si O O Si O O O Si Si O O O Si O Si O Si O O O O O Si Si Si O O Si Si O Si O Si O Si O O O Si O O O Si O O O Hf O O O Hf Hf Hf O O O Hf Hf O O O O O O O O O O O Hf O O Hf O Hf O Hf O O Hf Hf O O Hf O O Hf Hf Hf O O O O O Hf Hf Hf O O O O O O Hf O O O Hf Hf O O Hf Hf O O Ga Ga Be O Be Be Be O Be O O O O O Be O O", "tags": "10001101011011010100010001101011110100110100101110011000110110110010001012112222121121221212222111111221211221212112211222212111121221121112221211111111111111111", "positions_angstrom": [[2.181, 3.558, 14.364], [0.661, 9.747, 8.304], [6.392, 0.08, 6.039], [7.056, 6.276, 7.929], [9.739, 2.241, 12.356], [6.715, 4.25, 9.772], [3.548, 4.322, 8.551], [1.459, 0.966, 13.18], [1.014, 5.761, 5.681], [3.809, 9.845, 12.049], [2.66, 4.338, 17.564], [2.032, 4.522, 5.98], [3.404, 7.324, 11.395], [6.895, 9.071, 9.988], [0.21, 8.219, 6.186], [8.479, 2.174, 9.582], [8.786, 9.761, 7.029], [3.782, 5.394, 9.73], [6.623, 9.384, 8.453], [3.448, 2.837, 9.198], [7.683, 5.137, 8.86], [5.39, 9.792, 12.325], [4.848, 4.446, 7.582], [6.923, 8.059, 6.104], [3.56, 4.6, 5.328], [10.329, 6.114, 9.632], [5.419, 5.784, 11.99], [0.083, 6.417, 8.092], [1.537, 10.253, 9.584], [8.781, 2.547, 8.053], [6.185, 7.641, 10.357], [2.948, 4.899, 12.127], [2.138, 8.87, 14.853], [5.672, 0.186, 13.673], [0.452, 0.403, 5.926], [1.594, 3.004, 11.677], [10.4, 6.648, 6.482], [6.131, 1.59, 6.606], [0.94, 5.025, 10.144], [-0.055, 7.289, 10.717], [1.228, 3.154, 5.531], [1.316, 4.583, 11.629], [7.602, 1.926, 7.166], [0.953, 1.858, 6.492], [1.747, 9.076, 10.651], [5.069, 4.354, 5.975], [8.796, 5.74, 9.865], [6.166, 10.161, 10.964], [7.586, 2.342, 14.178], [2.431, 1.623, 7.102], [10.278, 2.245, 7.546], [0.706, 1.657, 11.909], [8.178, 1.818, 12.636], [3.51, 1.493, 8.294], [5.62, 2.829, 5.654], [5.017, 1.381, 7.76], [9.174, 7.893, 11.51], [6.392, 7.087, 11.871], [8.871, 6.285, 5.996], [3.98, 5.859, 11.239], [0.761, 0.885, 10.485], [7.275, 6.494, 6.337], [7.971, 6.929, 12.151], [2.695, 8.683, 11.867], [2.263, 4.556, 7.592], [8.531, 4.134, 7.921], [7.03, 2.428, 11.74], [10.399, 9.663, 6.858], [6.222, 5.468, 5.582], [3.064, 0.186, 9.103], [2.017, 8.417, 13.305], [7.186, 9.444, 6.918], [1.606, 1.666, 16.53], [3.373, 10.55, 22.47], [9.724, 0.967, 15.06], [4.929, 8.042, 18.243], [8.61, 2.903, 20.468], [6.87, 8.11, 22.424], [6.875, 10.553, 22.473], [5.121, 4.151, 22.052], [5.161, 1.748, 17.663], [6.872, 1.492, 20.948], [7.46, 5.869, 15.689], [7.006, 1.543, 18.746], [3.371, 2.857, 22.42], [9.199, 9.711, 14.162], [3.376, 6.737, 20.947], [8.622, 0.373, 20.659], [-0.031, 4.064, 17.904], [3.37, 5.3, 22.478], [0.795, 5.793, 15.831], [1.616, 2.897, 20.467], [-0.124, 5.297, 22.482], [8.618, 8.151, 20.467], [5.124, 0.374, 20.655], [8.644, 2.02, 16.829], [9.572, 3.853, 15.204], [6.1, 7.968, 16.53], [-0.0, 0.413, 16.888], [6.671, 6.945, 18.802], [0.535, 9.308, 18.178], [5.125, 9.402, 22.045], [5.118, 2.9, 20.464], [2.458, 6.225, 17.065], [6.871, 5.302, 22.482], [8.833, 3.038, 18.466], [8.68, 10.107, 17.595], [-0.134, 2.855, 22.423], [8.62, 4.152, 22.057], [1.72, 2.839, 18.262], [5.124, 5.621, 20.663], [3.406, 1.752, 18.76], [6.872, 6.74, 20.952], [2.882, 7.5, 18.63], [5.78, 8.277, 12.848], [1.626, 9.399, 22.045], [-0.124, 6.734, 20.95], [5.591, 9.695, 15.588], [5.717, 3.595, 17.326], [1.632, 8.146, 20.46], [6.865, 2.859, 22.425], [3.38, 8.108, 22.418], [8.624, 5.625, 20.67], [9.423, 5.407, 16.557], [3.372, 1.488, 20.945], [9.204, 8.377, 18.385], [-0.053, 1.616, 18.774], [4.465, 6.238, 17.254], [7.573, 8.894, 14.926], [-0.119, 8.105, 22.417], [2.75, 7.668, 15.727], [1.624, 5.619, 20.66], [8.623, 9.404, 22.05], [0.683, 9.451, 15.394], [6.572, 0.645, 16.392], [-0.126, 10.546, 22.476], [6.311, 5.446, 17.246], [2.695, 1.55, 14.698], [8.947, 7.448, 16.7], [1.62, 0.371, 20.656], [-0.129, 1.487, 20.95], [1.622, 4.151, 22.053], [9.873, 8.542, 12.792], [5.125, 8.15, 20.46], [5.727, 2.038, 14.094], [0.624, 4.508, 14.44], [7.53, 7.56, 15.817], [8.443, 8.905, 10.446], [3.158, 3.65, 13.126], [1.374, 8.158, 18.911], [8.867, 2.348, 15.261], [0.385, 5.167, 12.777], [7.336, 2.941, 10.306], [3.294, 10.044, 14.993], [4.537, 1.785, 15.677], [0.144, 6.959, 18.819], [4.142, 2.517, 13.303], [4.704, 9.868, 17.544], [7.71, 0.82, 17.402], [8.096, 4.815, 18.027], [8.26, 0.218, 12.798]]}, "run_times": ["melt and quench of 2 cells with the learned potential PET-MAD, 64 runs (161 atoms): 1,880 to 5,848 s each on 4 vCPUs (AMD EPYC, Intel Xeon).", "r²SCAN relaxation, 127 runs (161 atoms): 128 to 845 s each on 16 vCPUs (AMD EPYC, Intel Xeon).", "HSE06 single point, 4 runs (161 atoms): 317 to 617 s each on 16 vCPUs (AMD EPYC)."]}